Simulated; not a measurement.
{"subject": "Diffusion of one Cr adatom on bare ZrN(100)", "series": ["Adatoms on bare ZrN(100), in which the adatom changes", "Cr adatoms on bare faces of compounds and semiconductors, in which the substrate changes"], "substrate": "The cell has Zr₃₆N₃₆ and one adatom, in 9.71 × 9.71 Å at 90°, and is 22.4 Å high. The slab was cut from the bulk crystal, with 4 atomic layers. The lowest 2 are held at the bulk's places. Its lattice constants are r²SCAN+rVV10's. The clean slab was relaxed in each semilocal method, also from one random shake, which found nothing lower by over 0.02 eV.", "method": {"r²SCAN+rVV10": "Plane-wave PAW in the DFT code, with a cutoff of 510 eV (the middle of a smooth one), 3 × 3 k-points centred on Γ, Gaussian smearing of 0.15 eV extrapolated to zero, and a dipole correction. Spin is collinear, with a free moment. Each site and saddle is converged to 0.03 eV/Å on DFT's own forces, and each saddle's DFT curvature along its path is negative or nearly zero, unless a doubt says otherwise. Forces had an SCF tolerance of 1e-6 eV an atom, which is looser than the default. Each energy had the default, and the program's search for lower electronic states.", "rev-vdW-DF2": "Converged in the same way in the same cell, with a cutoff of 510 eV. Its points began at r²SCAN+rVV10's, and it had no search of its own for other sites or paths.", "RPBE": "Converged in the same way in the same cell, with a cutoff of 510 eV. r²SCAN+rVV10's points didn't give its barriers, so it had a search of its own, from those paths.", "search": "The learned potential PET-OMat-S v1.0.0, corrected to this case's 36 r²SCAN+rVV10 points, proposed the structures. From 6 unlike places it found 2 sites and traced 1 path between sites. Exchange with the surface's atoms isn't covered. Every energy here is DFT's, but which sites a saddle joins, and the stability of each point in other directions, rest on that corrected potential.", "left_out": "The energies have no zero-point or thermal part, and no spin–orbit coupling. The cell is neutral, and the surface has no defects but those named."}, "known_errors": ["Against 87 measured barriers on flat faces, mostly of metals, r²SCAN+rVV10's median error is 26% (0.08 eV), more often too high than too low, which misses our mark of 20%. Between cases that share an adatom or a substrate and differ by over 0.1 eV, it has the right order in 169 of 186 pairs, with a mean error of 47% of the mean difference. The measurements have errors too, and those of different laboratories sometimes differ severalfold. Only 9 of them aren't on metals (Ge(001), Si(001), TiO2(110), graphene), and there the median error is 31% (0.09 eV), or 26% in PBEsol.", "Against 26 measured adsorption energies of metal atoms, nearly all on metals, r²SCAN+rVV10's median error is 26% (0.53 eV; always guessing the measured median gives 15%), and it binds too strongly in 21. That misses our mark of 10%.", "A harder search from other starts, begun on another potential, was made for 19 random cases of this sort (4 slower ones, on the less symmetric faces above all, had not ended, and may do worse). It changed 1 of 18 barriers by over 0.03 eV (+0.12 eV), and 3 more had a value in only one of the searches. Rearranged structures are only met by chance, and it met one over 0.1 eV below the usual search's lowest in 4 of those cases. In one its lowest site was 0.1 eV (3%) lower.", "Thicker or wider slabs of this sort weren't tried with an adatom."], "meanings": "An adsorption energy is from the clean slab and the free atom, and is negative where the atom binds. A barrier for hopping is the highest saddle on the lowest route that was found from the adatom's lowest site to a copy of it, less that site's energy. A structure counts as rearranged, and not as a site, if an atom of the slab has left its place, or if the adatom lies over 2 Å below where it would touch the slab from above (by covalent radii).", "doubts": ["Some of these results are doubtful; see the notes after them."], "energies_eV": {"barrier for hopping, in the easiest direction": {"r²SCAN+rVV10": 0.563, "rev-vdW-DF2": 0.671, "RPBE": 0.464}, "adsorption energy": {"r²SCAN+rVV10": -1.739, "rev-vdW-DF2": -1.952, "RPBE": -1.319}}, "agreement_between_methods": ["The barrier for hopping spans 0.207 eV among these 3 methods, or 37% of their mean size.", "The adsorption energy spans 0.633 eV among these 3 methods, or 38% of their mean size.", "They agree on the sign of each energy that more than one of them gives."], "rates_per_second": {"about": "At 25, 100, 250 and 400 °C, for crossing one copy of that saddle from the site that its barrier counts from, by transition-state theory with no tunnelling or recrossing. Every method takes r²SCAN+rVV10's prefactors, which treat the adatom alone, on a held slab, as a quantum harmonic oscillator. The prefactors haven't been checked against measurements, and an error of 0.1 eV in a barrier changes a rate 49-fold at 25 °C and 5.6-fold at 400 °C.", "hopping, in the easiest direction": {"prefactor": "7.7e12, 7.6e12, 7.5e12, 7.5e12 (from vibrations of 2.8, 2.8 and 6.3 THz at the site, and 2.2 and 3.1 THz across the saddle)", "r²SCAN+rVV10": "2.4e3, 1.9e5, 2.8e7, 4.6e8", "rev-vdW-DF2": "3.5e1, 6.6e3, 2.6e6, 7.1e7", "RPBE": "1.1e5, 4.1e6, 2.5e8, 2.5e9", "fastest_over_slowest": "3.2e3, 6.2e2, 99, 35"}}, "routes_in_r²SCAN+rVV10": {"barrier for hopping, in the easiest direction": "Routes of this height span the whole plane. On the corrected potential one of them has 1 move, of 3.2 Å, and advances by (-3.2, 0.0) Å."}, "sites_and_saddles_in_r²SCAN+rVV10": {"lowest site": {"nearest_neighbours_A": "1 N at 1.94, 4 Zr at 3.06", "height_over_the_clean_slab's_outermost_atom_A": 1.88, "most_displaced_atom_of_the_slab": "Zr, by 0.08 Å", "adatom's_Bader_charge_e": -0.11, "adatom's_Hirshfeld_moment_muB": 4.04, "cell's_moment_muB": 4.82, "change_in_the_work_function_eV": 0.73, "atoms_around_the_adatom_A": "Cr 0.00 0.00 0.00; N 0.00 0.00 -1.94; Zr -1.65 1.65 -1.97; Zr 1.65 1.65 -1.97; Zr -1.65 -1.65 -1.97; Zr 1.65 -1.65 -1.97; N -3.26 0.00 -1.93; N 0.00 3.26 -1.93; N 0.00 -3.26 -1.93; N 3.26 0.00 -1.93; Zr 0.00 0.00 -4.17"}, "saddle of the hop": {"energy_over_the_lowest_site_eV": 0.563, "nearest_neighbours_A": "1 Zr at 3.00, 1 N at 3.03, 1 Zr at 3.03", "height_over_the_clean_slab's_outermost_atom_A": 2.48, "most_displaced_atom_of_the_slab": "Zr, by 0.10 Å", "adatom's_Bader_charge_e": -0.25, "adatom's_Hirshfeld_moment_muB": 4.8, "cell's_moment_muB": 5.24, "change_in_the_work_function_eV": 0.78, "adatom's_rough_share_of_the_motion_along_the_path": 0.99, "atoms_around_the_adatom_A": "Cr 0.00 0.00 0.00; Zr 0.00 -1.63 -2.52; N -1.65 0.01 -2.54; Zr 0.00 1.63 -2.56; N 1.65 0.01 -2.54; N -1.62 3.25 -2.49; N 1.62 3.24 -2.49; N -1.62 -3.24 -2.50; N 1.62 -3.24 -2.50"}}, "in_the_other_searches": {"RPBE": {"lowest site": {"nearest_neighbours_A": "1 N at 1.97, 4 Zr at 3.08", "size_of_the_adatom's_moment_muB": 3.99}, "saddle of the easiest hop": {"nearest_neighbours_A": "1 Zr at 3.13, 1 Zr at 3.14", "size_of_the_adatom's_moment_muB": 4.81}}}, "clean_surface": {"work_function_eV": {"r²SCAN+rVV10": 2.27, "rev-vdW-DF2": 2.72, "RPBE": 2.16}, "top_layer's_d_band_centre_from_the_Fermi_level_eV": {"r²SCAN+rVV10": {"Zr": 1.39}}}, "free_atom": {"moment_muB": {"r²SCAN+rVV10": 6.0, "rev-vdW-DF2": 6.0, "RPBE": 6.0}}, "notes_on_the_results": {"doubts": ["The search in r²SCAN+rVV10 and RPBE ended with a site or path that DFT hadn't converged and that might change a barrier.", "For the lowest site, saddle of the hop and clean slab, the program warned in r²SCAN+rVV10 that some electron density remains in the middle of the vacuum.", "For the lowest site, saddle of the hop and clean slab, the program warned in rev-vdW-DF2 that some electron density remains in the middle of the vacuum.", "For the lowest site, saddle of the hop and clean slab, the program warned in RPBE that some electron density remains in the middle of the vacuum."]}, "run_times": ["r²SCAN+rVV10 relaxation of a clean slab (72 atoms): 314 s on 16 vCPUs (AMD EPYC).", "search for sites and paths on the learned potential PET-OMat-S v1.0.0 (73 atoms): 123 s on 8 vCPUs (AMD EPYC).", "r²SCAN+rVV10 single points that steer the search in the DFT code, 5 runs (73 atoms): 15 to 28 s each on one H100.", "search for sites and paths on the learned potential PET-OMat-S v1.0.0, corrected to the DFT points so far, 8 runs (73 atoms): 111 to 4,506 s each on 8 vCPUs (AMD EPYC, Intel Xeon).", "r²SCAN+rVV10 points that settle a minimum, and its search for lower states, in the DFT code, 2 runs (73 atoms): 74 to 96 s each on one H100.", "r²SCAN+rVV10 points that settle a saddle, and its search for lower states, in the DFT code, 2 runs (73 atoms): 40 to 208 s each on one H100.", "search for sites and paths on the learned potential PET-OMat-S v1.0.0, corrected to the DFT points so far, 2 runs (73 atoms): 211 to 248 s each on 16 vCPUs (AMD EPYC, Intel Xeon).", "r²SCAN+rVV10 single point of a clean slab, with the search for lower states, in the DFT code (72 atoms): 300 s on 16 vCPUs (AMD EPYC).", "r²SCAN+rVV10 states of a free atom in the DFT code (1 atoms): 31 s on 8 vCPUs (AMD EPYC).", "r²SCAN+rVV10 single points for the adatom's vibrations in the DFT code, 2 runs (73 atoms): 32 to 38 s each on one H100.", "rev-vdW-DF2 relaxation of a clean slab, 2 runs (72 atoms): 18 to 188 s each on 16 vCPUs (AMD EPYC).", "rev-vdW-DF2 single point of a clean slab, with the search for lower states, in the DFT code (72 atoms): 168 s on 16 vCPUs (AMD EPYC).", "rev-vdW-DF2 states of a free atom in the DFT code (1 atoms): 26 s on 8 vCPUs (AMD EPYC).", "rev-vdW-DF2 points that settle a saddle, and its search for lower states, in the DFT code (73 atoms): 136 s on one H100.", "rev-vdW-DF2 points that settle a minimum, and its search for lower states, in the DFT code (73 atoms): 34 s on one H100.", "RPBE relaxation of a clean slab, 2 runs (72 atoms): 15 to 161 s each on 16 vCPUs (AMD EPYC).", "RPBE single point of a clean slab, with the search for lower states, in the DFT code (72 atoms): 232 s on 16 vCPUs (AMD EPYC).", "RPBE states of a free atom in the DFT code (1 atoms): 25 s on 8 vCPUs (AMD EPYC 9755).", "RPBE points that settle a saddle, and its search for lower states, in the DFT code, 7 runs (73 atoms): 42 to 147 s each on one H100.", "RPBE points that settle a minimum, and its search for lower states, in the DFT code, 3 runs (73 atoms): 42 to 70 s each on one H100.", "RPBE single points that steer the search in the DFT code, 4 runs (73 atoms): 14 to 21 s each on one H100."]}